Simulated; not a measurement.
{"formula": "Y8Si11", "space_group": "Imm2", "property": "dilute substitutional solute", "of": {"solute": "P"}, "method": {"name": "r²SCAN supercell, relaxed in a fixed cell and corrected for its strain", "program": "dft", "known_error": "In pure non-magnetic metals, plain r²SCAN missed 22 measured heats of solution by 0.13 eV on average and up to 0.5, 32 changes of volume by 0.6 Å³ and up to 3.8, with transition metals' the worst, and 18 bindings with a vacancy by 0.07 eV and up to 0.2, and all three heats at saturation were 0.3 to 0.7 eV too high; no compound was checked."}, "notes": ["An element's sites are numbered in the order in which the structure lists them."], "values": {"replaces": "Si", "site": ["Si", "2a", 0, 0, 0.5912], "heat_of_solution_from_its_element_eV": -0.91, "chemical_potential_of_the_replaced_atom_for_that_heat_from_its_element_eV": -0.2, "heat_of_solution_at_saturation_eV": 1.23, "change_of_volume_Å3_per_solute_atom": 2.4}, "structure": {"cell": {"a": 4.233, "b": 7.671, "c": 24.01}, "sites": [["Y", "2a", 0, 0, 0], ["Y", "2a", 0, 0, 0.2731], ["Y", "2b", 0, 0.5, 0.0046], ["Y", "2b", 0, 0.5, 0.2754], ["Y", "4d", 0, 0.2503, 0.8717], ["Y", "4d", 0, 0.2565, 0.1437], ["Si", "2a", 0, 0, 0.3973], ["Si", "2a", 0, 0, 0.5912], ["Si", "2a", 0, 0, 0.6893], ["Si", "2b", 0, 0.5, 0.3993], ["Si", "2b", 0, 0.5, 0.6805], ["Si", "4d", 0, 0.247, 0.4595], ["Si", "4d", 0, 0.256, 0.747], ["Si", "4d", 0, 0.2968, 0.5587]], "relaxed_in": "r²SCAN", "starting_structure": "a calculated one from the Open Quantum Materials Database"}, "ground_state": {"method": "r²SCAN", "program": "dft", "energy_above_hull_meV_per_atom": 4, "magnetic_order": "none"}, "notes_on_the_results": {"notes": ["One atom of P took the place of one of Si or Y in a supercell of 76 atoms that repeats every 11.4 Å, and the atoms were relaxed in the fixed cell. Each of 14 unlike sites was calculated.", "Its heat of solution on Si2 is −0.91 eV, counted from black P (space group Cmce; measured enthalpies usually start from red P or else from white P, which lies higher), so dissolving it gives off heat. That is for the growth of the host that favours the solute most, with a chemical potential, counted from the element at 0 K, of −0.20 eV for Si, in equilibrium with solid Y₃Si₅ from our own calculations and solid YSi from the Materials Project. The heat would be −0.84 eV on Si6, −0.83 eV on Si5, −0.75 eV on Si7, −0.74 eV on Si1, −0.69 eV on Si8, −0.64 eV on Si4, −0.36 eV on Si3, 0.69 eV on Y4, 0.75 eV on Y5, 0.89 eV on Y2, 1.50 eV on Y1, 1.71 eV on Y6 and 2.48 eV on Y3, in the growth that favours each. At saturation the heat on Si2 is 1.23 eV, with chemical potentials, counted from the elements at 0 K, of −2.14 eV for P and −0.20 eV for Si, in equilibrium with solid YSi from the Materials Project and solid YP from the Materials Project. The higher the heat at saturation, the less dissolves.", "With the P on Si2, relaxing moves the nearest atoms: 3 Si by between 0.03 Å inwards and 1.08 Å outwards. The P ends 0.04 Å off the site, and as nearest neighbours has 3 Si at 2.29 to 3.50 Å and 6 Y at 2.99 to 3.06 Å. By the cell's stress and the host's bulk modulus, each atom of P would swell the crystal by 2.4 Å³, or 12% of a mean atom's volume. This state has no moments, and no run started with one on the solute.", "On Si6 the P would change the volume by −1.8 Å³, and has 3 Si at 2.42 to 3.48 Å and 6 Y at 3.00 to 3.03 Å. On Si5 it would change the volume by −2.7 Å³, and has 2 Si at 2.46 Å. On Si7 it would change the volume by −3.3 Å³, and has 2 Si at 2.52 to 2.55 Å and 5 Y at 2.82 to 2.91 Å. On Si1 it would change the volume by −2.6 Å³, and has 2 Si at 2.56 Å and 5 Y at 2.81 to 2.84 Å. On Y4 it would change the volume by −0.1 Å³, ends 1.24 Å off the site, and has 1 Si at 2.18 Å.", "No site between the atoms was calculated. Each cell was relaxed again after the P had been pushed 0.3 Å off its place, so that no symmetry could hold it. That gained no more than 0.02 eV. A lower form may still have been missed. Zero-point motion and the entropy of vibrations are left out."]}, "run_times": {"this_property": ["Choice of a supercell: 2 s on 16 vCPUs (Intel Xeon).", "r²SCAN single point, 17 runs: from 39 s (19 atoms, 384 k-points) to 4.1 min (76 atoms, 96 k-points) on 16 vCPUs (AMD EPYC), summing to 48 min.", "r²SCAN relaxation in a fixed cell, 42 runs (76 atoms, 12 k-points): from 34 s (4 steps) to 1.8 min (11 steps) on 16 vCPUs (AMD EPYC), summing to 38 min.", "Together these used 23 vCPU-hours.", "Its runs, timed or not, include those on the perfect crystal, but not any shared ones behind its elements' energies and its competing phases."]}}